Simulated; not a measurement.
{"formula": "BaSnAsO", "space_group": "P6_3mc", "property": "electric field gradients and quadrupole couplings", "method": {"name": "r²SCAN+rVV10", "program": "dft", "known_error": "In our tests on 74 crystals, 83 quadrupole couplings of various elements lay typically 10% from the measured ones, and within 25% four times in five, though small ones can be far off."}, "notes": ["The gradients are for atoms at rest. Vzz is the tensor's principal value of largest size. A coupling is the size of eQVzz/h, for the isotope's tabulated quadrupole moment Q (Stone, IAEA, INDC(NDS)-0833, 2021).", "Spin–orbit coupling is left out, which can move the gradients at and beside Sn. In our tests it moved some heavy elements' by next to nothing, and Bi's in Bi₂Se₃ by over half."], "caution": "Some of these results are doubtful; see the notes after them.", "structure": {"cell": {"a": 4.556, "c": 11.643}, "sites": [["Ba", "2b", "1/3", "2/3", 0], ["Sn", "2a", 0, 0, 0.2345], ["As", "2b", "1/3", "2/3", 0.2922], ["O", "2a", 0, 0, 0.0607]], "relaxed_in": "r²SCAN+rVV10", "starting_structure": "a calculated one from the Alexandria database"}, "values": {"sites": {"Ba": {"Vzz_1e21_V_per_m2": 7.14, "asymmetry": 0.0, "isotope": "137Ba", "quadrupole_coupling_size_MHz": 40.7, "highest_NQR_line_MHz": 20.4}, "Sn": {"Vzz_1e21_V_per_m2": -6.71, "asymmetry": 0.0}, "As": {"Vzz_1e21_V_per_m2": -23.2, "asymmetry": 0.0, "Vzz_axis": "along c", "isotope": "75As", "quadrupole_coupling_size_MHz": 174, "highest_NQR_line_MHz": 87.2}, "O": {"Vzz_1e21_V_per_m2": 7.33, "asymmetry": 0.0, "isotope": "17O", "quadrupole_coupling_size_MHz": 4.54, "highest_NQR_line_MHz": 1.36}}}, "ground_state": {"method": "r²SCAN+rVV10", "program": "dft", "energy_above_hull_meV_per_atom": 104, "magnetic_order": "none"}, "notes_on_the_results": {"notes": ["By Löwdin's projections, As's p orbital along the axis of Vzz holds 1.48 electrons, and the two across it 1.13 each on average. These counts move charge from anions to cations, so they compare only between sites with like neighbours, and to about 0.03 electron. In our tests such counts followed large changes of a gradient, but not always those of about 10%.", "At Ba, Sn and O, a coarser mesh of k-points may change the gradient by up to a quarter, or by 0.04 × 10²¹ V/m² where it is small."]}, "run_times": {"this_property": ["r²SCAN+rVV10 single point with electric field gradients, 2 runs (8 atoms): 15 s (1,176 k-points) and 17 s (2,268 k-points) on 16 vCPUs (AMD EPYC).", "r²SCAN+rVV10 single point (8 atoms, 605 k-points): 29 s on 4 vCPUs (AMD EPYC).", "Together these used 10 vCPU-minutes."]}}